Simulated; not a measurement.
{"formula": "BaCu2S2", "space_group": "I4/mmm", "property": "phonon spectrum", "method": {"name": "harmonic phonons by finite displacements in r²SCAN", "program": "The DFT code for the forces and phonopy 4.13 for the interpolation, with our own scripts for the force constants and sums", "known_error": "In our tests of r²SCAN on insulators without moments, the highest optical frequency at Γ, without any longitudinal shift, was typically 1.3% from the measured one (91 crystals) and the entropy at 298 K 1.2% (62), with nine in ten within about 6 and 4%, but one soft polar mode was 30% too low."}, "notes": ["The force constants are from frozen waves at 10 distinct wavevectors, on a superlattice that is at least 10 Å across.", "The LO–TO splitting is from Born charges and ε∞ found by perturbation theory with r²SCAN.", "The sums over the modes are given whether or not the crystal survives to each temperature, and leave out anharmonicity and thermal expansion.", "An instability between the calculated wavevectors could be missed, as could a weak one to a uniform strain.", "The Debye temperature is that of a Debye spectrum with the same mean frequency, and can lie far from the usual one, which rests on the sound waves.", "The dispersion's lines are in the reciprocal axes of the conventional cell, and run from Γ up to the wave that doubles the primitive cell. A point with * is interpolated, which is least sure for the lowest branches, and can make a real mode imaginary. At ζ = 0 the longitudinal modes have their shift for that direction.", "Wavevectors q are in the reciprocal axes of the conventional cell.", "The remaining notes are on the crystal's structure and ground state.", "A real form can lie above another if it is made at high pressure or temperature. DFT can also misrank two forms, as r²SCAN puts rutile above anatase, and hcp Co above bcc.", "r²SCAN puts Cu's and Ag's filled d levels too high, so such a compound's gap is typically 0.6 to 1.1 eV too narrow, and can close."], "values": {"has_imaginary_modes": false, "highest_frequency_cm-1": 296, "optical_frequencies_at_gamma_cm-1": [73, 73, 82, 82, 94, 106, 146, 146, 164, 230, 230, 296], "frequencies_at_zone_boundary_cm-1": {"q = (0, 0, 1)": [50, 50, 53, 53, 85, 85, 93, 94, 104, 143, 143, 229, 229, 240, 287], "q = (1/2, 0, 1/2)": [53, 60, 66, 69, 81, 84, 90, 94, 128, 188, 200, 213, 221, 286, 286], "q = (1/2, 1/2, 0)": [56, 78, 78, 79, 79, 95, 102, 102, 103, 235, 236, 236, 267, 276, 276]}, "dispersion_cm-1": {"(ζ, 0, 0)": {"ζ = 0": [0, 0, 0, 73, 76, 82, 82, 94, 106, 146, 164, 228, 231, 231, 296], "ζ = 1/4*": [36, 43, 72, 79, 80, 90, 90, 95, 95, 168, 174, 221, 240, 259, 291], "ζ = 1/2": [53, 59, 66, 70, 82, 83, 88, 94, 128, 188, 200, 202, 233, 279, 291], "ζ = 3/4*": [52, 56, 57, 73, 82, 88, 95, 97, 109, 161, 193, 213, 225, 277, 279], "ζ = 1": [50, 50, 53, 53, 85, 85, 93, 94, 104, 143, 143, 229, 229, 240, 287]}, "(ζ, ζ, 0)": {"ζ = 0": [0, 0, 0, 73, 76, 82, 82, 94, 106, 146, 164, 228, 231, 231, 296], "ζ = 1/8*": [29, 41, 58, 78, 80, 85, 87, 90, 100, 166, 167, 232, 239, 239, 293], "ζ = 1/4": [52, 65, 82, 85, 85, 88, 89, 89, 99, 183, 205, 244, 251, 257, 286], "ζ = 3/8*": [58, 75, 79, 81, 82, 88, 92, 99, 110, 211, 229, 251, 259, 271, 280], "ζ = 1/2": [56, 78, 78, 79, 79, 95, 102, 102, 103, 235, 236, 236, 267, 276, 276]}, "(0, 0, ζ)": {"ζ = 0": [0, 0, 0, 73, 73, 82, 82, 94, 125, 146, 146, 231, 231, 232, 296], "ζ = 1/4*": [14, 14, 30, 71, 71, 83, 83, 94, 124, 145, 145, 230, 230, 233, 295], "ζ = 1/2": [28, 28, 57, 67, 67, 84, 84, 93, 120, 145, 145, 230, 230, 235, 292], "ζ = 3/4*": [41, 41, 60, 60, 80, 85, 85, 93, 113, 144, 144, 229, 229, 238, 288], "ζ = 1": [50, 50, 53, 53, 85, 85, 93, 94, 104, 143, 143, 229, 229, 240, 287]}}, "density_of_states": {"bin_width_cm-1": 20, "percent_of_modes": [0, 1, 9, 15, 28, 5, 1, 1, 2, 4, 7, 8, 4, 8, 6]}, "mean_frequency_cm-1": 143, "mean_frequency_by_element_cm-1": {"Ba": 80, "Cu": 94, "S": 222}, "debye_temperature_of_the_mean_frequency_K": 274, "widest_gap_cm-1": 14, "branch_groups": [{"branches": 9, "range_cm-1": [0, 129], "kinetic_energy_percent": {"Cu": 61, "Ba": 33}}, {"branches": 6, "range_cm-1": [143, 296], "kinetic_energy_percent": {"S": 91}}], "zero_point_energy_meV_per_atom": 26.5, "vibrational_free_energy_meV_per_atom": {"50 K": 26, "100 K": 20, "200 K": -4, "298 K": -39, "600 K": -191, "1000 K": -451}, "vibrational_entropy_J_per_K_mol_atoms": {"50 K": 6.0, "100 K": 15.7, "200 K": 29.7, "298 K": 39.0, "600 K": 55.9, "1000 K": 68.6}, "isochoric_heat_capacity_J_per_K_mol_atoms": {"50 K": 10.4, "100 K": 17.5, "200 K": 22.4, "298 K": 23.7, "600 K": 24.6, "1000 K": 24.8}, "isochoric_specific_heat_at_298_K_J_per_g_K": 0.361, "mean_on_site_force_constant_N_per_m": {"Ba": 59, "Cu": 40, "S": 100}, "rms_displacement_along_one_axis_at_298_K_Å": {"Ba": 0.109, "Cu": 0.134, "S": 0.096}, "rms_displacement_along_one_axis_at_0_K_Å": {"Ba": 0.042, "Cu": 0.056, "S": 0.052}, "rms_displacement_by_axis_at_298_K_Å": {"Ba": {"c": 0.124, "perpendicular to c": 0.1}, "Cu": {"c": 0.133, "perpendicular to c": 0.135}, "S": {"c": 0.096, "perpendicular to c": 0.096}}}, "structure": {"cell": {"a": 3.888, "c": 12.639}, "sites": [["Ba", "2a", 0, 0, 0], ["Cu", "4d", 0, 0.5, 0.25], ["S", "4e", 0, 0, 0.3599]], "relaxed_in": "r²SCAN", "starting_structure": "a calculated one from the Materials Project"}, "ground_state": {"method": "r²SCAN", "program": "dft", "energy_above_hull_meV_per_atom": 19, "magnetic_order": "none"}, "notes_on_the_results": {"notes": ["The optical frequencies at Γ are without the shift of the longitudinal modes, which takes none above the highest.", "The zone's boundary is listed only where a wave doubles the cell. The softest mode there has 83% of its kinetic energy on Cu and 17% on S, and moves the atoms mostly perpendicular to c. Cu moves furthest.", "The remaining notes are on the crystal's structure and ground state.", "The crystal lies 19 meV per atom above another structure of this formula, one from our own calculations in space group P2_1/c.", "Another structure of this formula, a measured one (COD 1521193) in space group Pnma, lies 9 meV per atom below the crystal."]}, "run_times": {"this_property": ["r²SCAN single point, 7 runs (5 atoms, 512 k-points): 12 to 32 s each on 4 vCPUs (AMD EPYC), summing to 3.0 min.", "r²SCAN single point, 29 runs: from 14 s (10 atoms, 256 k-points) to 44 s (20 atoms, 128 k-points) on 16 vCPUs (AMD EPYC), summing to 14 min.", "r²SCAN DFPT permittivity and Born charges with their ground state (5 atoms, 400 k-points, 2,025-point k-mesh for the density and further k-points of its own for the field's response): 30 s on 16 vCPUs (AMD EPYC).", "phonopy, phonon spectrum and thermal properties from given force constants (5 atoms): 2 s on 4 vCPUs (Intel Xeon).", "phonopy, phonon density of states from given force constants (5 atoms): 2 s on 4 vCPUs (AMD EPYC).", "phonopy, phonon dispersion from given force constants (5 atoms): 2 s on 4 vCPUs (AMD EPYC).", "Together these used 4.0 vCPU-hours."]}}